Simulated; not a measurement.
{"material": "amorphous C₇₂Si₂₈ at 2.176 g/cm³", "family": "covalent amorphous films", "design": {"base": "C", "second": "Si", "second_percent": 28, "third": null, "third_percent": 0, "fourth": null, "fourth_percent": 0, "packing": 77}, "nominal_atomic_percent": {"C": 72.0, "Si": 28.0}, "method": "One cell of this glass, which learned potentials quenched from the melt and DFT then relaxed. One cell's values scatter about the glass's. Springs hindered gas molecules from forming while it was hot, and where there is Si they also hinder any O from bonding to C or H. The density is an input. So fast a quench leaves far more dangling bonds than a real film has, and the composition may really crystallise or unmix. VASP then calculated the cells in r²SCAN+rVV10 at one k-point, without spin. A cell counts as relaxed if no force is over 0.15 eV/Å. A learned potential proposes how the ions follow a strain or a field, and directions in which it slides are pinned. That can leave one cell's modulus a fifth too high. The moduli are Voigt's averages, an upper bound. Neighbours are counted within 0.4 Å of the sum of their covalent radii but not across four-membered rings, and their means are over the atoms other than hydrogen. The mean bond length averages each kind of bond's median, and leaves out bonds to hydrogen. The formation energy is from the elements' crystals and molecules, whose runs had their own cutoff and k-meshes, with no correction. The electrons' responses are plain r²SCAN's. The spectrum is of independent electrons on a finer mesh, with the empty bands raised by HSE06's shift. The index is at 633 nm, from ε∞ in a finite field, with that spectrum's dispersion. A defect's absorption can pull a cell's index below √ε∞.", "check_against_measurements": {"summary": "Against measurements on deposited films, at their measured densities, this method's mean error, and its root-mean-square error in a change, were: Young's modulus 15% high and 31% (9 cases, and 4 with no value); index 31% high and 76% (10 cases, and 7 with no value); dielectric constant κ 4% low and 23% (13 cases, and 1 with no value). Over amorphous materials of all sorts, they were 1% high and 2% for 50 bond lengths, and 1% high and 13% for 53 coordination numbers. The index did no better than predicting no change. No formation energy or thermal conductivity was compared.", "properties": {"Young's modulus": {"bar": "missed, with an error in a change of 31%, against a bar of 22% and 143% for predicting no change", "least_change_taken_as_resolved": "37%"}, "dielectric constant κ": {"bar": "missed, with an error in a change of 23%, against a bar of 15% and 40% for predicting no change", "least_change_taken_as_resolved": "27%"}, "mean bond length": {"bar": "missed, with an error in a change of 2.7% among films, against a bar of 2% and 22% for predicting no change", "least_change_taken_as_resolved": "4%"}, "mean coordination number": {"bar": "missed, with an error in a change of 13% (15% among films), against a bar of 10% and 69% for predicting no change", "least_change_taken_as_resolved": "17%"}}, "failed": {"refractive index": "an error in a change of 76%, against a bar of 3.5% and 18% for predicting no change"}}, "atoms_in_the_cell": {"C": 72, "Si": 28}, "density_g_per_cm3": 2.176, "youngs_modulus_gpa": 174.477, "mean_coordination": 3.34, "mean_bond_length_angstrom": 1.741, "formation_energy_ev_per_atom": 0.49, "pressure_gpa": -2.882, "bulk_modulus_gpa": 112.215, "shear_modulus_gpa": 70.305, "hse06_gap_between_levels_at_gamma_ev": 0.452, "failures": ["It gave no response to a field. Its ε∞ was very uneven or far too large, as a level in the gap can make it, and is left out."], "structure_from_the_learned_potential": {"cubic_cell_side_angstrom": 10.801, "positions_angstrom": {"C": [[9.17, 7.51, 9.717], [10.356, 3.844, 5.365], [3.364, 9.525, 1.327], [9.187, 8.775, 9.072], [1.041, 10.571, 0.442], [9.318, 6.617, 1.027], [1.777, 5.061, 1.243], [0.726, 2.968, 2.106], [8.882, 2.024, 0.708], [4.743, 8.406, 8.962], [10.639, 7.726, 4.848], [2.177, 5.512, 9.414], [5.112, 4.741, 2.359], [4.676, 8.928, 10.258], [9.772, 3.489, 4.109], [7.394, 3.745, 5.112], [1.718, 4.049, 2.366], [2.35, 4.236, 3.557], [3.067, 1.051, 0.673], [5.091, 2.338, 0.437], [7.565, 2.052, 0.116], [7.607, 8.365, 7.052], [1.461, 7.387, 0.756], [1.804, 6.285, 4.862], [7.956, 3.025, 2.737], [8.213, 0.561, 9.146], [8.833, 7.257, 3.337], [0.33, 0.989, 0.566], [0.367, 8.146, 0.269], [2.705, 7.512, 10.758], [8.086, 6.538, 9.844], [5.764, 5.188, 1.044], [0.306, 6.523, 2.757], [1.254, 6.311, 1.613], [7.309, 1.477, 9.619], [2.349, 2.253, 0.468], [10.257, 2.937, 2.783], [5.589, 3.604, 2.943], [9.805, 1.126, 0.124], [9.768, 6.719, 2.42], [8.338, 3.516, 4.005], [2.959, 3.432, 0.017], [9.372, 0.252, 9.903], [4.483, 8.478, 6.137], [0.664, 6.767, 4.143], [6.489, 2.499, 0.879], [2.405, 10.601, 0.906], [9.103, 2.613, 2.002], [1.021, 2.166, 1.028], [7.313, 6.034, 8.823], [3.788, 7.392, 8.631], [6.939, 5.968, 1.292], [7.96, 10.613, 7.887], [8.303, 9.184, 8.054], [5.966, 6.648, 4.204], [0.277, 9.475, 10.648], [6.721, 9.769, 4.372], [8.051, 6.235, 0.478], [9.965, 9.791, 9.802], [4.371, 3.475, 0.026], [4.349, 3.315, 5.942], [4.478, 1.119, 0.651], [5.25, 4.671, 10.649], [1.901, 6.699, 6.338], [2.171, 4.713, 10.719], [6.678, 2.96, 2.181], [9.322, 7.971, 4.467], [2.822, 5.49, 4.171], [2.879, 6.792, 9.561], [3.555, 8.541, 0.23], [9.976, 7.381, 0.071], [6.512, 0.044, 7.29]], "Si": [[3.978, 1.893, 7.197], [6.655, 5.482, 5.526], [3.026, 9.28, 5.105], [9.699, 4.795, 6.882], [1.084, 3.324, 6.294], [7.091, 7.038, 2.784], [5.086, 10.182, 0.826], [9.137, 0.434, 6.435], [2.844, 2.962, 4.868], [4.293, 6.135, 3.353], [5.871, 4.946, 8.961], [6.051, 0.486, 5.311], [5.725, 9.076, 7.446], [7.913, 6.494, 7.121], [0.551, 10.617, 6.921], [4.842, 4.883, 6.845], [8.131, 2.881, 6.701], [6.341, 9.262, 2.558], [1.346, 5.275, 7.688], [5.513, 8.367, 4.658], [3.688, 6.919, 6.86], [1.637, 1.612, 7.821], [1.025, 8.457, 6.097], [6.197, 1.754, 8.097], [3.706, 8.484, 2.918], [3.675, 0.684, 5.153], [8.235, 9.248, 5.358], [5.764, 2.877, 4.741]]}}, "structure_relaxed_by_dft": {"cubic_cell_side_angstrom": 10.801, "positions_angstrom": {"C": [[9.169, 7.557, 9.643], [10.397, 3.859, 5.376], [3.386, 9.504, 1.327], [9.25, 8.773, 8.9], [1.146, 10.565, 0.284], [9.302, 6.712, 0.997], [1.747, 5.087, 1.255], [0.683, 2.983, 2.073], [8.863, 1.885, 0.758], [4.732, 8.42, 8.939], [10.615, 7.691, 4.889], [2.177, 5.509, 9.435], [5.12, 4.752, 2.378], [4.682, 8.94, 10.238], [9.794, 3.505, 4.116], [7.412, 3.754, 5.128], [1.667, 4.059, 2.36], [2.337, 4.246, 3.529], [3.088, 1.065, 0.677], [5.093, 2.362, 0.44], [7.548, 1.96, 0.153], [7.549, 8.375, 7.012], [1.454, 7.407, 0.739], [1.766, 6.241, 4.873], [7.97, 2.991, 2.752], [8.213, 0.511, 9.152], [8.827, 7.33, 3.311], [0.384, 0.973, 0.481], [0.382, 8.188, 0.184], [2.711, 7.506, 10.756], [8.064, 6.617, 9.812], [5.758, 5.208, 1.053], [0.286, 6.559, 2.762], [1.24, 6.352, 1.623], [7.285, 1.413, 9.657], [2.357, 2.257, 0.495], [10.274, 2.895, 2.798], [5.595, 3.602, 2.963], [9.794, 1.013, 0.127], [9.756, 6.801, 2.393], [8.365, 3.536, 4.006], [2.947, 3.449, 0.046], [9.395, 0.219, 9.846], [4.45, 8.497, 6.117], [0.611, 6.733, 4.164], [6.485, 2.491, 0.908], [2.45, 10.59, 0.855], [9.088, 2.508, 2.035], [1.005, 2.151, 0.966], [7.288, 6.078, 8.809], [3.784, 7.395, 8.619], [6.938, 5.987, 1.282], [7.962, 10.62, 7.856], [8.304, 9.184, 7.985], [5.985, 6.649, 4.216], [0.405, 9.47, 10.466], [6.744, 9.8, 4.371], [8.045, 6.302, 0.467], [10.215, 9.858, 9.407], [4.355, 3.499, 0.043], [4.337, 3.309, 5.947], [4.497, 1.131, 0.631], [5.238, 4.69, 10.651], [1.902, 6.683, 6.343], [2.154, 4.725, 10.736], [6.673, 2.955, 2.196], [9.314, 8.001, 4.468], [2.786, 5.488, 4.174], [2.88, 6.792, 9.558], [3.59, 8.515, 0.234], [9.966, 7.445, 10.795], [6.494, 0.042, 7.292]], "Si": [[3.94, 1.896, 7.224], [6.669, 5.484, 5.536], [2.94, 9.294, 5.153], [9.738, 4.822, 6.913], [1.119, 3.304, 6.315], [7.08, 7.071, 2.779], [5.09, 10.196, 0.78], [9.184, 0.449, 6.483], [2.846, 2.918, 4.846], [4.322, 6.124, 3.403], [5.876, 4.944, 8.965], [6.05, 0.497, 5.326], [5.703, 9.087, 7.434], [7.923, 6.517, 7.1], [0.37, 10.369, 7.604], [4.832, 4.893, 6.818], [8.117, 2.87, 6.74], [6.273, 9.295, 2.604], [1.377, 5.215, 7.682], [5.526, 8.375, 4.672], [3.686, 6.912, 6.85], [1.603, 1.618, 7.889], [0.975, 8.393, 6.223], [6.2, 1.733, 8.12], [3.672, 8.523, 2.968], [3.685, 0.657, 5.198], [8.255, 9.269, 5.357], [5.784, 2.864, 4.757]]}}, "run_times": ["melt and quenches on learned NEPs in LAMMPS, and an anneal on PET-MAD-S 1.6, 6 runs (100 atoms): 2,600 to 5,351 s each on 4 vCPUs (AMD EPYC, Intel Xeon).", "r²SCAN+rVV10 relaxation in VASP, 4 runs (100 atoms): 391 to 720 s each on 16 vCPUs (AMD EPYC, Intel Xeon).", "r²SCAN response to a field in VASP (100 atoms): 3,438 s on 16 vCPUs (AMD EPYC).", "r²SCAN+rVV10 force constants in VASP (100 atoms): 704 s on 16 vCPUs (AMD EPYC).", "r²SCAN+rVV10 elastic constants in VASP, 4 runs (100 atoms): 487 to 1,328 s each on 16 vCPUs (AMD EPYC, Intel Xeon).", "HSE06 levels in VASP, 3 runs (100 atoms): 69 to 112 s each on 16 vCPUs (AMD EPYC, Intel Xeon).", "r²SCAN optical spectrum in VASP, 3 runs (100 atoms): 405 to 793 s each on 16 vCPUs (AMD EPYC).", "r²SCAN response to a field in VASP, with no result, 2 runs: 49 to 3,114 s each on 16 vCPUs (Intel Xeon)."]}